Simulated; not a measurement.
{"series": "Ions by the loss of X from SnHX, in the gas", "what_changes": "the ligand X", "about": "These values are gathered from the members' own records, and the series may have further members that aren't given here. A pair of members is compared in the methods that have both. The methods disagree on it if two put it in opposite orders, each by more than any stated margin, and it's otherwise too close to tell if one is within that margin. Signs are counted likewise. A percentage is null where the mean size is within the margin. Agreement between methods doesn't show that they're right.", "quantities": [{"quantity": "the threshold at 0 K of dissociative attachment, with the electron on what is lost, in eV", "methods_and_checks": ["A threshold is the least energy that an electron has to bring for the parts at rest, with no barrier or resonance calculated, and a negative one means that the step gives out energy. Single points in PySCF, in a triple-zeta basis with diffuse functions (quadruple zeta for CCSD(T)), on ωB97X-D3(BJ) structures, with a shared spin–orbit shift and, unless the value is vertical, zero-point energy. A member may never have been made. Each ion has the lowest form that any start reached. Other isomers weren't searched for, and may lie lower. Thresholds of attachment aren't checked against measurements."], "members": [{"member": "e⁻ + SnH2 → SnH + H⁻ (X = H)", "ωB97M-V": 1.82, "PBE0-D3(BJ)": 1.91, "r²SCAN-D4": 1.84, "B2GP-PLYP-D3(BJ)": 1.99, "CCSD(T)": 1.86}, {"member": "e⁻ + SnHMe → SnH + CH3⁻ (X = Me)", "ωB97M-V": 2.25, "PBE0-D3(BJ)": 2.33, "r²SCAN-D4": 2.24, "B2GP-PLYP-D3(BJ)": 2.31, "CCSD(T)": 2.25}, {"member": "e⁻ + SnHEt → SnH + C2H5⁻ (X = Et)", "ωB97M-V": 2.34, "PBE0-D3(BJ)": 2.43, "r²SCAN-D4": 2.33, "B2GP-PLYP-D3(BJ)": 2.44, "CCSD(T)": 2.36}, {"member": "e⁻ + SnH(CF3) → SnH + CF3⁻ (X = CF3, trifluoromethyl)", "ωB97M-V": 0.57, "PBE0-D3(BJ)": 0.72, "r²SCAN-D4": 0.66, "B2GP-PLYP-D3(BJ)": 0.66, "CCSD(T)": 0.61}, {"member": "e⁻ + SnH(vinyl) → SnH + C2H3⁻ (X = vinyl, vinyl)", "ωB97M-V": 2.02, "PBE0-D3(BJ)": 2.14, "r²SCAN-D4": 2.06, "B2GP-PLYP-D3(BJ)": 2.17, "CCSD(T)": 2.07}, {"member": "e⁻ + SnH(SiH3) → SnH + SiH3⁻ (X = SiH3, silyl)", "ωB97M-V": 0.74, "PBE0-D3(BJ)": 0.85, "r²SCAN-D4": 0.77, "B2GP-PLYP-D3(BJ)": 0.95, "CCSD(T)": 0.78}, {"member": "e⁻ + SnHF → SnH + F⁻ (X = F)", "ωB97M-V": 1.58, "PBE0-D3(BJ)": 1.58, "r²SCAN-D4": 1.66, "B2GP-PLYP-D3(BJ)": 1.55, "CCSD(T)": 1.6}, {"member": "e⁻ + SnHCl → SnH + Cl⁻ (X = Cl)", "ωB97M-V": 0.26, "PBE0-D3(BJ)": 0.32, "r²SCAN-D4": 0.31, "B2GP-PLYP-D3(BJ)": 0.32, "CCSD(T)": 0.28}, {"member": "e⁻ + SnHBr → SnH + Br⁻ (X = Br)", "ωB97M-V": -0.01, "PBE0-D3(BJ)": 0.08, "r²SCAN-D4": 0.06, "B2GP-PLYP-D3(BJ)": 0.1, "CCSD(T)": 0.0}, {"member": "e⁻ + SnHI → SnH + I⁻ (X = I)", "ωB97M-V": -0.34, "PBE0-D3(BJ)": -0.22, "r²SCAN-D4": -0.27, "B2GP-PLYP-D3(BJ)": -0.16, "CCSD(T)": -0.32}, {"member": "e⁻ + SnH(NH2) → SnH + NH2⁻ (X = NH2, amido)", "ωB97M-V": 2.5, "PBE0-D3(BJ)": 2.57, "r²SCAN-D4": 2.54, "B2GP-PLYP-D3(BJ)": 2.54, "CCSD(T)": 2.48}, {"member": "e⁻ + SnH(NMe2) → SnH + NMe2⁻ (X = NMe2, dimethylamido)", "ωB97M-V": 2.18, "PBE0-D3(BJ)": 2.2, "r²SCAN-D4": 2.15, "B2GP-PLYP-D3(BJ)": 2.32, "CCSD(T)": 2.27}, {"member": "e⁻ + SnH(OMe) → SnH + OCH3⁻ (X = OMe, methoxo)", "ωB97M-V": 1.75, "PBE0-D3(BJ)": 1.73, "r²SCAN-D4": 1.74, "B2GP-PLYP-D3(BJ)": 1.82, "CCSD(T)": 1.8}], "agreement": {"margin": 0.05, "all methods": {"on_each_member's_sign": {"agree": 12, "disagree": 0, "too_close_to_tell": 1}, "on_each_pair's_order": {"agree": 77, "disagree": 0, "too_close_to_tell": 1}}, "PBE0-D3(BJ) against ωB97M-V": {"on_each_member's_sign": {"agree": 12, "disagree": 0, "too_close_to_tell": 1}, "on_each_pair's_order": {"agree": 78, "disagree": 0}, "mean_difference": 0.0754, "mean_absolute_difference_as_percent_of_the_mean_size": 5.6, "mean_absolute_difference_in_changes_between_members_as_percent_of_their_mean_size": 5.0}, "r²SCAN-D4 against ωB97M-V": {"on_each_member's_sign": {"agree": 12, "disagree": 0, "too_close_to_tell": 1}, "on_each_pair's_order": {"agree": 78, "disagree": 0}, "mean_difference": 0.0331, "mean_absolute_difference_as_percent_of_the_mean_size": 3.0, "mean_absolute_difference_in_changes_between_members_as_percent_of_their_mean_size": 4.1}, "B2GP-PLYP-D3(BJ) against ωB97M-V": {"on_each_member's_sign": {"agree": 12, "disagree": 0, "too_close_to_tell": 1}, "on_each_pair's_order": {"agree": 77, "disagree": 0, "too_close_to_tell": 1}, "mean_difference": 0.104, "mean_absolute_difference_as_percent_of_the_mean_size": 7.7, "mean_absolute_difference_in_changes_between_members_as_percent_of_their_mean_size": 6.8}, "CCSD(T) against ωB97M-V": {"on_each_member's_sign": {"agree": 12, "disagree": 0, "too_close_to_tell": 1}, "on_each_pair's_order": {"agree": 77, "disagree": 0, "too_close_to_tell": 1}, "mean_difference": 0.0292, "mean_absolute_difference_as_percent_of_the_mean_size": 2.3, "mean_absolute_difference_in_changes_between_members_as_percent_of_their_mean_size": 2.7}}}, {"quantity": "the threshold at 0 K of dissociative ionisation, in eV", "methods_and_checks": ["A threshold is the least energy that an electron has to bring for the parts at rest, with no barrier or resonance calculated, and a negative one means that the step gives out energy. Single points in PySCF, in a triple-zeta basis with diffuse functions (quadruple zeta for CCSD(T)), on ωB97X-D3(BJ) structures, with a shared spin–orbit shift and, unless the value is vertical, zero-point energy. A member may never have been made. Each ion has the lowest form that any start reached. Other isomers weren't searched for, and may lie lower. The check that follows covers only the members that are marked as within it. On 16 measured thresholds of dissociative ionisation (of halomethanes, three hydrides and three carbonyls), ωB97M-V is off by a mean of 0.25 eV (2.1%), which passes the limit of 3% that was set beforehand, as do its trends."], "members": [{"member": "e⁻ + SnH2 → SnH⁺ + H + 2 e⁻ (X = H)", "ωB97M-V": 9.85, "PBE0-D3(BJ)": 9.85, "r²SCAN-D4": 9.99, "B2GP-PLYP-D3(BJ)": 9.76, "CCSD(T)": 9.89}, {"member": "e⁻ + SnHMe → SnH⁺ + CH3 + 2 e⁻ (X = Me)", "ωB97M-V": 9.58, "PBE0-D3(BJ)": 9.61, "r²SCAN-D4": 9.58, "B2GP-PLYP-D3(BJ)": 9.53, "CCSD(T)": 9.6}, {"member": "e⁻ + SnHEt → SnH⁺ + C2H5 + 2 e⁻ (X = Et)", "ωB97M-V": 9.37, "PBE0-D3(BJ)": 9.39, "r²SCAN-D4": 9.36, "B2GP-PLYP-D3(BJ)": 9.36, "CCSD(T)": 9.44}, {"member": "e⁻ + SnH(CF3) → SnH⁺ + CF3 + 2 e⁻ (X = CF3, trifluoromethyl)", "ωB97M-V": 9.68, "PBE0-D3(BJ)": 9.57, "r²SCAN-D4": 9.63, "B2GP-PLYP-D3(BJ)": 9.58, "CCSD(T)": 9.68}, {"member": "e⁻ + SnH(vinyl) → SnH⁺ + C2H3 + 2 e⁻ (X = vinyl, vinyl)", "ωB97M-V": 9.99, "PBE0-D3(BJ)": 10.02, "r²SCAN-D4": 9.99, "B2GP-PLYP-D3(BJ)": 10.03, "CCSD(T)": 10.04}, {"member": "e⁻ + SnH(SiH3) → SnH⁺ + SiH3 + 2 e⁻ (X = SiH3, silyl)", "ωB97M-V": 9.46, "PBE0-D3(BJ)": 9.52, "r²SCAN-D4": 9.51, "B2GP-PLYP-D3(BJ)": 9.46, "CCSD(T)": 9.46}, {"member": "e⁻ + SnHF → SnH⁺ + F + 2 e⁻ (X = F)", "ωB97M-V": 12.19, "PBE0-D3(BJ)": 12.16, "r²SCAN-D4": 12.41, "B2GP-PLYP-D3(BJ)": 12.17, "CCSD(T)": 12.25}, {"member": "e⁻ + SnHCl → SnH⁺ + Cl + 2 e⁻ (X = Cl)", "ωB97M-V": 11.11, "PBE0-D3(BJ)": 11.2, "r²SCAN-D4": 11.35, "B2GP-PLYP-D3(BJ)": 11.09, "CCSD(T)": 11.11}, {"member": "e⁻ + SnHBr → SnH⁺ + Br + 2 e⁻ (X = Br)", "ωB97M-V": 10.5, "PBE0-D3(BJ)": 10.7, "r²SCAN-D4": 10.85, "B2GP-PLYP-D3(BJ)": 10.6, "CCSD(T)": 10.57}, {"member": "e⁻ + SnHI → SnH⁺ + I + 2 e⁻ (X = I)", "ωB97M-V": 9.85, "PBE0-D3(BJ)": 10.1, "r²SCAN-D4": 10.2, "B2GP-PLYP-D3(BJ)": 10.02, "CCSD(T)": 9.93}, {"member": "e⁻ + SnH(NH2) → SnH⁺ + NH2 + 2 e⁻ (X = NH2, amido)", "ωB97M-V": 10.45, "PBE0-D3(BJ)": 10.46, "r²SCAN-D4": 10.55, "B2GP-PLYP-D3(BJ)": 10.45, "CCSD(T)": 10.5}, {"member": "e⁻ + SnH(NMe2) → SnH⁺ + NMe2 + 2 e⁻ (X = NMe2, dimethylamido)", "ωB97M-V": 9.91, "PBE0-D3(BJ)": 9.95, "r²SCAN-D4": 10.02, "B2GP-PLYP-D3(BJ)": 10.05, "CCSD(T)": 10.09}, {"member": "e⁻ + SnH(OMe) → SnH⁺ + OCH3 + 2 e⁻ (X = OMe, methoxo)", "ωB97M-V": 10.48, "PBE0-D3(BJ)": 10.46, "r²SCAN-D4": 10.6, "B2GP-PLYP-D3(BJ)": 10.59, "CCSD(T)": 10.64}], "agreement": {"margin": 0.05, "all methods": {"on_each_member's_sign": {"agree": 13, "disagree": 0}, "on_each_pair's_order": {"agree": 66, "disagree": 3, "too_close_to_tell": 9}}, "PBE0-D3(BJ) against ωB97M-V": {"on_each_member's_sign": {"agree": 13, "disagree": 0}, "on_each_pair's_order": {"agree": 70, "disagree": 2, "too_close_to_tell": 6}, "mean_difference": 0.0438, "mean_absolute_difference_as_percent_of_the_mean_size": 0.7, "mean_absolute_difference_in_changes_between_members_as_percent_of_their_mean_size": 12.3}, "r²SCAN-D4 against ωB97M-V": {"on_each_member's_sign": {"agree": 13, "disagree": 0}, "on_each_pair's_order": {"agree": 68, "disagree": 2, "too_close_to_tell": 8}, "mean_difference": 0.125, "mean_absolute_difference_as_percent_of_the_mean_size": 1.3, "mean_absolute_difference_in_changes_between_members_as_percent_of_their_mean_size": 18.5}, "B2GP-PLYP-D3(BJ) against ωB97M-V": {"on_each_member's_sign": {"agree": 13, "disagree": 0}, "on_each_pair's_order": {"agree": 70, "disagree": 0, "too_close_to_tell": 8}, "mean_difference": 0.0208, "mean_absolute_difference_as_percent_of_the_mean_size": 0.6, "mean_absolute_difference_in_changes_between_members_as_percent_of_their_mean_size": 12.0}, "CCSD(T) against ωB97M-V": {"on_each_member's_sign": {"agree": 13, "disagree": 0}, "on_each_pair's_order": {"agree": 72, "disagree": 0, "too_close_to_tell": 6}, "mean_difference": 0.06, "mean_absolute_difference_as_percent_of_the_mean_size": 0.6, "mean_absolute_difference_in_changes_between_members_as_percent_of_their_mean_size": 7.4}}}, {"quantity": "the threshold at 0 K of dissociative attachment, with the electron on what remains, in eV", "methods_and_checks": ["A threshold is the least energy that an electron has to bring for the parts at rest, with no barrier or resonance calculated, and a negative one means that the step gives out energy. Single points in PySCF, in a triple-zeta basis with diffuse functions (quadruple zeta for CCSD(T)), on ωB97X-D3(BJ) structures, with a shared spin–orbit shift and, unless the value is vertical, zero-point energy. A member may never have been made. Each ion has the lowest form that any start reached. Other isomers weren't searched for, and may lie lower. Thresholds of attachment aren't checked against measurements."], "members": [{"member": "e⁻ + SnH2 → SnH⁻ + H (X = H)", "ωB97M-V": 1.5, "PBE0-D3(BJ)": 1.28, "r²SCAN-D4": 1.2, "B2GP-PLYP-D3(BJ)": 1.41, "CCSD(T)": 1.41}, {"member": "e⁻ + SnHMe → SnH⁻ + CH3 (X = Me)", "ωB97M-V": 1.22, "PBE0-D3(BJ)": 1.05, "r²SCAN-D4": 0.79, "B2GP-PLYP-D3(BJ)": 1.18, "CCSD(T)": 1.13}, {"member": "e⁻ + SnHEt → SnH⁻ + C2H5 (X = Et)", "ωB97M-V": 1.02, "PBE0-D3(BJ)": 0.83, "r²SCAN-D4": 0.57, "B2GP-PLYP-D3(BJ)": 1.02, "CCSD(T)": 0.96}, {"member": "e⁻ + SnH(CF3) → SnH⁻ + CF3 (X = CF3, trifluoromethyl)", "ωB97M-V": 1.32, "PBE0-D3(BJ)": 1.01, "r²SCAN-D4": 0.84, "B2GP-PLYP-D3(BJ)": 1.23, "CCSD(T)": 1.21}, {"member": "e⁻ + SnH(vinyl) → SnH⁻ + C2H3 (X = vinyl, vinyl)", "ωB97M-V": 1.64, "PBE0-D3(BJ)": 1.45, "r²SCAN-D4": 1.21, "B2GP-PLYP-D3(BJ)": 1.69, "CCSD(T)": 1.56}, {"member": "e⁻ + SnH(SiH3) → SnH⁻ + SiH3 (X = SiH3, silyl)", "ωB97M-V": 1.11, "PBE0-D3(BJ)": 0.95, "r²SCAN-D4": 0.73, "B2GP-PLYP-D3(BJ)": 1.11, "CCSD(T)": 0.98}, {"member": "e⁻ + SnHF → SnH⁻ + F (X = F)", "ωB97M-V": 3.84, "PBE0-D3(BJ)": 3.59, "r²SCAN-D4": 3.63, "B2GP-PLYP-D3(BJ)": 3.82, "CCSD(T)": 3.77}, {"member": "e⁻ + SnHCl → SnH⁻ + Cl (X = Cl)", "ωB97M-V": 2.76, "PBE0-D3(BJ)": 2.63, "r²SCAN-D4": 2.56, "B2GP-PLYP-D3(BJ)": 2.74, "CCSD(T)": 2.63}, {"member": "e⁻ + SnHBr → SnH⁻ + Br (X = Br)", "ωB97M-V": 2.14, "PBE0-D3(BJ)": 2.13, "r²SCAN-D4": 2.06, "B2GP-PLYP-D3(BJ)": 2.25, "CCSD(T)": 2.09}, {"member": "e⁻ + SnHI → SnH⁻ + I (X = I)", "ωB97M-V": 1.5, "PBE0-D3(BJ)": 1.54, "r²SCAN-D4": 1.42, "B2GP-PLYP-D3(BJ)": 1.67, "CCSD(T)": 1.45}, {"member": "e⁻ + SnH(NH2) → SnH⁻ + NH2 (X = NH2, amido)", "ωB97M-V": 2.09, "PBE0-D3(BJ)": 1.9, "r²SCAN-D4": 1.76, "B2GP-PLYP-D3(BJ)": 2.1, "CCSD(T)": 2.02}, {"member": "e⁻ + SnH(NMe2) → SnH⁻ + NMe2 (X = NMe2, dimethylamido)", "ωB97M-V": 1.56, "PBE0-D3(BJ)": 1.39, "r²SCAN-D4": 1.23, "B2GP-PLYP-D3(BJ)": 1.7, "CCSD(T)": 1.61}, {"member": "e⁻ + SnH(OMe) → SnH⁻ + OCH3 (X = OMe, methoxo)", "ωB97M-V": 2.13, "PBE0-D3(BJ)": 1.89, "r²SCAN-D4": 1.81, "B2GP-PLYP-D3(BJ)": 2.24, "CCSD(T)": 2.17}], "agreement": {"margin": 0.05, "all methods": {"on_each_member's_sign": {"agree": 13, "disagree": 0}, "on_each_pair's_order": {"agree": 67, "disagree": 3, "too_close_to_tell": 8}}, "PBE0-D3(BJ) against ωB97M-V": {"on_each_member's_sign": {"agree": 13, "disagree": 0}, "on_each_pair's_order": {"agree": 71, "disagree": 2, "too_close_to_tell": 5}, "mean_difference": -0.168, "mean_absolute_difference_as_percent_of_the_mean_size": 9.5, "mean_absolute_difference_in_changes_between_members_as_percent_of_their_mean_size": 12.2}, "r²SCAN-D4 against ωB97M-V": {"on_each_member's_sign": {"agree": 13, "disagree": 0}, "on_each_pair's_order": {"agree": 68, "disagree": 2, "too_close_to_tell": 8}, "mean_difference": -0.309, "mean_absolute_difference_as_percent_of_the_mean_size": 16.9, "mean_absolute_difference_in_changes_between_members_as_percent_of_their_mean_size": 18.4}, "B2GP-PLYP-D3(BJ) against ωB97M-V": {"on_each_member's_sign": {"agree": 13, "disagree": 0}, "on_each_pair's_order": {"agree": 70, "disagree": 0, "too_close_to_tell": 8}, "mean_difference": 0.0254, "mean_absolute_difference_as_percent_of_the_mean_size": 3.6, "mean_absolute_difference_in_changes_between_members_as_percent_of_their_mean_size": 11.8}, "CCSD(T) against ωB97M-V": {"on_each_member's_sign": {"agree": 13, "disagree": 0}, "on_each_pair's_order": {"agree": 72, "disagree": 0, "too_close_to_tell": 6}, "mean_difference": -0.0646, "mean_absolute_difference_as_percent_of_the_mean_size": 4.3, "mean_absolute_difference_in_changes_between_members_as_percent_of_their_mean_size": 7.2}}}]}